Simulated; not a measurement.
{"formula": "C12H20O4", "space_group": "P2_1", "property": "Bader charges", "method": {"name": "r²SCAN+rVV10, with Bader's analysis of the density", "program": "our DFT code", "known_error": "In our tests on over 100 crystals, our DFT code's and VASP's mean charges of an element differed by 0.01 e in the median, and by about 0.3 e at most, in perchlorates, where our DFT code's match a calculation with all the electrons."}, "notes": ["Sites are numbered by element in the order of the structure's list, and are given only where an element's atoms differ by 0.05 e or more.", "A Bader charge is not an oxidation state: in a salt it's usually smaller, and in an alloy it also counts how the atoms share the space.", "Our own script averages the atoms' charges, and gives any maximum of the density on a bond between two like atoms of a non-metal or metalloid to those atoms.", "The remaining notes are on the crystal's structure and ground state.", "In a crystal of molecules, the gap in r²SCAN+rVV10 was typically 35 to 45% narrower than by G₀W₀ in our tests."], "structure": {"cell": {"a": 10.313, "b": 5.06, "c": 11.112, "beta": 112.23}, "sites": [["C", "2a", 0.0004, 0, 0.1747], ["C", "2a", 0.0396, 0.2245, 0.7944], ["C", "2a", 0.1419, 0.7317, 0.4141], ["C", "2a", 0.1551, 0.0534, 0.251], ["C", "2a", 0.1752, 0.6809, 0.5568], ["C", "2a", 0.1867, 0.0109, 0.394], ["C", "2a", 0.1939, 0.1687, 0.8633], ["C", "2a", 0.3305, 0.7306, 0.6281], ["C", "2a", 0.3676, 0.0118, 0.6021], ["C", "2a", 0.4422, 0.5093, 0.1817], ["C", "2a", 0.4776, 0.5607, 0.3262], ["C", "2a", 0.4893, 0.233, 0.1626], ["H", "2a", 0.0229, 0.5796, 0.1767], ["H", "2a", 0.0105, 0.6891, 0.9835], ["H", "2a", 0.064, 0.6438, 0.7984], ["H", "2a", 0.1159, 0.8193, 0.5922], ["H", "2a", 0.1258, 0.1506, 0.4281], ["H", "2a", 0.1466, 0.4803, 0.5735], ["H", "2a", 0.1833, 0.2535, 0.2322], ["H", "2a", 0.2004, 0.5913, 0.3775], ["H", "2a", 0.2171, 0.9143, 0.2188], ["H", "2a", 0.2222, -0.0204, 0.8329], ["H", "2a", 0.2197, 0.1628, 0.9679], ["H", "2a", 0.2557, 0.3245, 0.8422], ["H", "2a", 0.3062, 0.1499, 0.6363], ["H", "2a", 0.3296, 0.5292, 0.1253], ["H", "2a", 0.392, 0.5937, 0.5932], ["H", "2a", 0.4201, 0.4235, 0.3644], ["H", "2a", 0.4275, 0.0855, 0.1907], ["H", "2a", 0.4503, 0.761, 0.3448], ["H", "2a", 0.4753, 0.1974, 0.0615], ["H", "2a", 0.4958, 0.6544, 0.1436], ["O", "2a", 0.0043, 0.1991, 0.6576], ["O", "2a", 0.0326, 0.5112, 0.9621], ["O", "2a", 0.3322, 0.0496, 0.4659], ["O", "2a", 0.3654, 0.6905, 0.7635]], "relaxed_in": "r²SCAN+rVV10", "starting_structure": "a measured one from the Crystallography Open Database"}, "values": {"mean_charges_e": {"C": 0.29, "H": 0.05, "O": -1.14}, "charges_of_unlike_sites_e": {"C1": 0.51, "C2": 0.52, "C3": 0.51, "C4": 0.0, "C5": 0.0, "C6": 0.51, "C7": -0.04, "C8": 0.51, "C9": 0.49, "C10": 0.01, "C11": 0.0, "C12": 0.5, "H1": 0.0, "H2": 0.62, "H3": 0.03, "H4": 0.04, "H5": 0.02, "H6": 0.04, "H7": 0.01, "H8": 0.01, "H9": 0.01, "H10": 0.05, "H11": 0.02, "H12": 0.04, "H13": 0.02, "H14": 0.02, "H15": 0.02, "H16": 0.03, "H17": 0.0, "H18": 0.03, "H19": 0.03, "H20": 0.0, "O1": -1.12, "O2": -1.19, "O3": -1.12, "O4": -1.12}, "mean_basin_volumes_Å3": {"C": 7.1, "H": 6.1, "O": 14.1}}, "ground_state": {"method": "r²SCAN+rVV10", "program": "our DFT code", "energy_above_hull_meV_per_atom": 148, "magnetic_order": "none"}, "notes_on_the_results": {"notes": ["The remaining notes are on the crystal's structure and ground state.", "Its volume ends 5% smaller than in the measured structure from which it began. The calculation leaves out thermal and zero-point expansion."]}, "run_times": {"this_property": ["Our DFT code, r²SCAN+rVV10 single point with Bader charges (72 atoms, 80 k-points): 31 s on 16 vCPUs (AMD EPYC)."]}}